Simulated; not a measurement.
{"formula": "CaLaPt10Sb2", "space_group": "R-3", "property": "Mössbauer parameters", "of": {"nucleus": "121Sb"}, "method": {"name": "r²SCAN", "program": "dft", "known_error": "In our tests its isomer shifts missed 16 measured ones by 0.5 mm/s on average, and its quadrupole couplings missed 83 measured ones of various elements, three of them Sb's, by 10% in the median."}, "notes": ["The parameters are for atoms at rest. Velocities are for the γ ray of 37.13 keV. The coupling is eQVzz, for the ground level's tabulated quadrupole moment Q of −543 mb (Stone, IAEA, INDC(NDS)-0833, 2021).", "The isomer shift is against InSb, from the density at the nucleus by a straight line that is fitted to the measured shifts of 16 sites. In our tests that line put InSb itself at +0.47 mm/s, and not at zero. How well it ranks similar crystals hasn't been tested.", "Spin–orbit coupling is left out, which can move the gradients at and beside Pt and Sb. In our tests it moved some heavy elements' by next to nothing, and Bi's in Bi₂Se₃ by over half."], "values": {"sites": {"Sb": {"isomer_shift_mm_per_s": 0.67, "quadrupole_coupling_mm_per_s": 10.85, "Vzz_1e21_V_per_m2": -24.8, "asymmetry": 0, "Vzz_axis": "along c (towards a neighbouring Pt)"}}}, "structure": {"cell": {"a": 5.377, "c": 31.173}, "sites": [["Ca", "3a", 0, 0, 0], ["La", "3b", 0, 0, 0.5], ["Pt", "6c", 0, 0, 0.1659], ["Pt", "6c", 0, 0, 0.3123], ["Pt", "18f", 0.0019, 0.4478, 0.5733], ["Sb", "6c", 0, 0, 0.3932]], "relaxed_in": "r²SCAN", "starting_structure": "a calculated one, made by putting other elements into a structure from the Materials Project or the Crystallography Open Database and relaxing it with the learned potential PET-OMat"}, "ground_state": {"method": "r²SCAN", "program": "dft", "energy_above_hull_meV_per_atom": 25, "magnetic_order": "none"}, "notes_on_the_results": {"notes": ["By Löwdin's projections, Sb's valence shell holds 1.61 s and 3.21 p electrons, of which the p orbital along the axis of Vzz holds 1.18 electrons, and the two across it 1.02 each on average. These counts move charge from anions to cations, so they compare only between sites with like neighbours, and to about 0.03 electron. In our tests an imbalance of under 0.2 electron followed the gradient poorly. In a few test crystals an s electron was worth about −19 mm/s of shift, and a p electron +1."]}, "run_times": {"this_property": ["r²SCAN single point with electric field gradients, 2 runs (14 atoms): 15 s (392 k-points) and 24 s (722 k-points) on 16 vCPUs (AMD EPYC).", "r²SCAN single point (14 atoms, 392 k-points): 14 s on 16 vCPUs (AMD EPYC).", "Together these used 14 vCPU-minutes."]}}